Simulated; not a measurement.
{"formula": "CsRb3Ag2P2", "space_group": "Pm", "property": "effective masses", "method": {"name": "r²SCAN+rVV10 without spin–orbit coupling or phonons, as the bare bands' conductivity masses, averaged over each edge's carriers at 300 K", "program": "The DFT code and BoltzTraP2 26.3.1", "known_error": "In our tests against HSE06 with spin–orbit coupling, r²SCAN's mean masses were 8% off for the electrons of 12 semiconductors and 13% off for the holes of nine, which were mostly too light."}, "notes": ["A carrier's mass is the harmonic mean over directions.", "The distance to the next band is the least at one k-point, among the states within 0.1 eV of the edge.", "A density-of-states mass gives the effective density of states at 300 K, and can lie under the conductivity mass where a band isn't parabolic.", "The remaining notes are on the crystal's structure and ground state.", "The gap in r²SCAN+rVV10 is typically 20 to 30% too narrow, by our tests."], "values": {"electron_mass_mₑ": 0.42, "electron_masses_by_direction_mₑ": {"along b": 0.26, "at 15° from [10−1]": 0.55, "at 13° from [101]": 0.68}, "electron_density_of_states_mass_mₑ": 0.45, "effective_density_of_conduction_states_at_300_K_per_cm3": 7.6e+18, "conduction_bottom_at": "Γ", "distance_to_the_next_conduction_band_eV": 0.43, "hole_mass_mₑ": 2.8, "hole_masses_by_direction_mₑ": {"at 4° from a": 2.0, "at 4° from the normal to the ab plane": 3.1, "along b": 4.2}, "hole_density_of_states_mass_mₑ": 2.5, "effective_density_of_valence_states_at_300_K_per_cm3": 9.9e+19, "valence_top_at": "Γ", "distance_to_the_next_valence_band_eV": 0.34}, "structure": {"cell": {"a": 6.435, "b": 6.088, "c": 6.643, "beta": 105.84}, "sites": [["Cs", "1a", 0, 0, 0], ["Rb", "1a", 0.3479, 0, 0.6643], ["Rb", "1b", 0.0757, 0.5, 0.3721], ["Rb", "1b", 0.7328, 0.5, 0.7067], ["Ag", "2c", 0.5418, 0.2506, 0.1882], ["P", "1a", 0.7735, 0, 0.4391], ["P", "1b", 0.3062, 0.5, 0.9397]], "relaxed_in": "r²SCAN+rVV10", "starting_structure": "a calculated one from the Open Quantum Materials Database"}, "ground_state": {"method": "r²SCAN+rVV10", "program": "dft", "energy_above_hull_meV_per_atom": 5, "magnetic_order": "none"}, "run_times": {"this_property": ["r²SCAN+rVV10 single point with band energies, 5 runs (8 atoms, 36 k-points): from 10 s to 29 s (both of those: bands at 320 k-points) on 16 vCPUs, summing to 1.8 min.", "r²SCAN+rVV10 single point with band energies (8 atoms, 36 k-points, bands at 13 k-points): 17 s on 4 vCPUs (Intel Xeon).", "BoltzTraP2, band interpolation and Boltzmann transport (8 atoms, 6 bands, 607 irreducible k-points): 33 s on 4 vCPUs (AMD EPYC).", "Together these used 32 vCPU-minutes."]}}